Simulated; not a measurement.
{"formula": "Sr6InSi2", "space_group": "Immm", "property": "Bader charges", "method": {"name": "r²SCAN, with Bader's analysis of the density", "program": "our DFT code", "known_error": "In our tests on over 100 crystals, our DFT code's and VASP's mean charges of an element differed by 0.01 e in the median, and by about 0.3 e at most, in perchlorates, where our DFT code's match a calculation with all the electrons."}, "notes": ["Sites are numbered by element in the order of the structure's list, and are given only where an element's atoms differ by 0.05 e or more.", "A Bader charge is not an oxidation state: in a salt it's usually smaller, and in an alloy it also counts how the atoms share the space.", "Our own script averages the atoms' charges, and gives any maximum of the density on a bond between two like atoms of a non-metal or metalloid to those atoms.", "Electrons between the atoms, as in an electride, count as an atom's unless the density has a maximum there."], "caution": "The crystal's structure or ground state is in some doubt; see the notes after the results.", "values": {"mean_charges_e": {"Sr": 1.17, "In": -2.33, "Si": -2.03}, "charges_of_unlike_sites_e": {"Sr1": 1.1, "Sr2": 1.19, "Sr3": 1.23, "In1": -1.99, "In2": -2.67, "Si1": -2.15, "Si2": -1.91}, "mean_basin_volumes_Å3": {"Sr": 26.0, "In": 68.7, "Si": 45.0}, "electrons_outside_the_atoms_per_formula_unit": 0.64}, "structure": {"cell": {"a": 10.576, "b": 10.862, "c": 11.458}, "sites": [["Sr", "8l", 0, 0.1935, 0.2459], ["Sr", "8m", 0.3202, 0, 0.3343], ["Sr", "8n", 0.2788, 0.1794, 0], ["In", "2a", 0, 0, 0], ["In", "2c", 0.5, 0.5, 0], ["Si", "4g", 0, 0.3289, 0], ["Si", "4j", 0.5, 0, 0.1062]], "relaxed_in": "r²SCAN", "starting_structure": "a calculated one from the Alexandria database"}, "ground_state": {"method": "r²SCAN", "program": "our DFT code", "energy_above_hull_meV_per_atom": 54, "magnetic_order": "ferromagnetic"}, "notes_on_the_results": {"notes": ["The density has maxima away from the nuclei, whose 0.64 electrons per formula unit belong to no atom.", "The basins leave out 4% of the cell, where the density is under 0.001 electrons per bohr³ or belongs to no atom.", "The remaining notes are on the crystal's structure and ground state.", "DFT often gives a metal weak moments that the real one lacks, so this one's may not be real."]}, "run_times": {"this_property": ["Our DFT code, r²SCAN single point with Bader charges (18 atoms, 192 k-points, spin-polarised): 1.7 min on 16 vCPUs (AMD EPYC)."]}}